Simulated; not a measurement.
{"formula": "Ba2GdInTe5", "space_group": "Cmc2_1", "property": "a calculation that gave no result", "of": "relaxed structure and ground state", "method": {"name": "r²SCAN", "program": "ABINIT 10.8.3", "in_general": "The crystal is relaxed with density functional theory in ABINIT, a plane-wave PAW code, using r²SCAN, a meta-GGA functional, with spin. DFT starts from a learned potential's guess (PET-MAD or PET-OMat) where that lies near the starting structure, and from the starting structure too where the guess goes far. A few collinear magnetic orders are tried wherever a moment survives, and the relaxation keeps the starting symmetry unless such an order lowers it. All this is at 0 K, for perfectly ordered crystals, without zero-point energy, spin–orbit coupling, a Hubbard U or long-range dispersion forces. ABINIT's PAW files are the JTH set, which was made with PBE."}, "notes": ["Its times may leave out other runs that it had begun."], "structure": {"relaxed_in": null, "starting_structure": "a measured one from the Crystallography Open Database", "before_relaxation": {"space_group": "Cmc2_1", "cell": {"a": 4.501, "b": 20.064, "c": 14.078}, "sites": [["Ba", "4a", 0, 0.1191, 0], ["Ba", "4a", 0, 0.1308, 0.3674], ["Gd", "4a", 0, 0.2091, 0.6648], ["In", "4a", 0, 0.4442, 0.2483], ["Te", "4a", 0, 0.0499, 0.631], ["Te", "4a", 0, 0.292, 0.0218], ["Te", "4a", 0, 0.3097, 0.3166], ["Te", "4a", 0, 0.3562, 0.6818], ["Te", "4a", 0, 0.4959, 0.9207]]}}, "notes_on_the_results": {"notes": ["It was stopped before it finished."]}, "run_times": {"this_calculation": ["The learned potential PET-OMat, first guess at the structure, which DFT may not use (18 atoms): 18 s on 4 vCPUs (AMD EPYC).", "ABINIT, r²SCAN single point (18 atoms, 10 k-points, spin-polarised, light settings): 31 min on 16 vCPUs (AMD EPYC).", "The learned potential PET-OMat, finite-difference Hessian to precondition DFT's relaxation (18 atoms): 11 s on 4 vCPUs (AMD EPYC).", "ABINIT, r²SCAN relaxation, unfinished (18 atoms, 10 k-points, spin-polarised): 8.0 h on 16 vCPUs (AMD EPYC).", "Together these used 136 vCPU-hours."]}}